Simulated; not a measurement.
{"formula": "ThRuH6", "space_group": "R-3m", "property": "relaxed structure and formation energy", "method": {"name": "r²SCAN", "program": "our DFT code", "known_error": "On compounds other than oxides and halides in our tests, it missed measured formation enthalpies by 0.06 eV per atom and volumes by 1.6% on average. Its competing phases and elements may have used any of our builds. Put on one zero, their energies agreed within 0.13 meV per atom in nine of ten, but about one magnetic run in fifty ended in another state."}, "notes": ["The values with spin–orbit coupling rest on a further run, with no atom moved. All the others leave it out. In our tests on ThN and ThTe, the coupling raised the formation energy by 0.01 eV per atom in our DFT code, but by 0.06 and 0.03 in VASP.", "The hull is built from a list of measured and predicted phases of these elements, in the same method. Most of those were relaxed by a learned potential and then loosely by DFT, which in a few left the potential's cell as it was.", "In our tests the cohesive energies of 22 transition metals missed by 0.4 eV per atom on average, and a compound carries its elements' errors in proportion.", "In our tests the cohesive energies of Th to Cm missed by up to 1 eV per atom.", "The formation energy leaves out zero-point energy, which matters with so much hydrogen.", "The formation energy is relative to fcc Th, hcp Ru and H₂ molecules.", "Our list of phases has no other structure of this formula, so none was compared.", "Thorium has no stable isotope, so this crystal is radioactive.", "The gap in r²SCAN is typically 20 to 30% too narrow, by our tests."], "structure": {"cell": {"a": 4.522, "c": 11.569}, "sites": [["Th", "3a", 0, 0, 0], ["Ru", "3b", 0, 0, 0.5], ["H", "18h", 0.1544, 0.8456, 0.2453]], "relaxed_in": "r²SCAN", "before_relaxation": {"source": "a calculated one from the Alexandria database", "space_group": "R-3m", "cell": {"a": 4.513, "c": 11.377}, "sites": [["Th", "3a", 0, 0, 0], ["Ru", "3b", 0, 0, 0.5], ["H", "18h", 0.15, 0.85, 0.245]]}}, "values": {"formation_energy_eV_per_atom": -0.475, "energy_above_hull_meV_per_atom": 0, "cohesive_energy_eV_per_atom": 3.76, "band_gap_eV": 2.39, "gap_is_direct": false, "least_direct_gap_eV": 2.79, "density_g_per_cm3": 8.25, "volume_Å3_per_atom": 8.54, "magnetic_order": "none", "formation_energy_with_spin_orbit_eV_per_atom": -0.475, "band_gap_with_spin_orbit_eV": 2.4, "least_direct_gap_with_spin_orbit_eV": 2.79, "dimensions_of_bonding": 3, "is_polar": false, "nearest_neighbours_Å": {"Ru–H": 1.67, "Th–H": 2.48}, "neighbours": {"Th": "12 H at 2.48 Å and 6 Ru at 3.25 Å", "Ru": "6 H at 1.67 Å and 6 Th at 3.25 Å [RuH₆ octahedron, angles 87 to 93°]", "H": "1 Ru at 1.67 Å and 2 Th at 2.48 Å"}, "lowest_mixture_of_other_formulas": [{"formula": "ThRuH5", "space_group": "Immm", "share_of_atoms": 0.875, "formation_energy_eV_per_atom": -0.476, "structure_is_from": "Alexandria"}, {"formula": "H2", "share_of_atoms": 0.125}], "energy_above_that_mixture_meV_per_atom": -58}, "notes_on_the_results": {"notes": ["DFT reaches this structure both by itself and after a learned potential has taken the relaxation's first steps. No distortion of lower symmetry was looked for, except any that an order of spins or orbitals brings, so the crystal may be unstable against one.", "Through its 12 H, Th shares edges with 6 Th and 6 Ru. Through its 6 H, Ru shares edges with 6 Th.", "No moments survive from a start with parallel spins.", "The band gap is indirect, from a point near k = (0.04, 0.3, 1.3) to a point near k = (0, 0.28, 0.12). The least direct gap lies at a point near k = (0.25, 0.08, 0.01). Here k is in the reciprocal axes of the conventional cell."]}, "run_times": {"relaxation_and_ground_state": ["The learned potential PET-MAD, first guess at the structure, which DFT may not use (8 atoms): 13 s on 4 vCPUs (Intel Xeon).", "Our DFT code, r²SCAN single point, 4 runs (8 atoms): from 4 s (5×5×5 k-mesh, spin-polarised) to 7 s (162 k-points, spin-polarised) on 4 vCPUs (AMD EPYC), summing to 19 s.", "Our DFT code, r²SCAN relaxation, 2 runs (8 atoms): 5 s (108 k-points, 5 steps) and 9 s (162 k-points, 7 steps) on 4 vCPUs (AMD EPYC).", "Our DFT code, r²SCAN single point with band energies, 3 runs (8 atoms, 5×5×5 k-mesh): from 4 s (bands at 103 k-points) to 4 s (bands at 37 k-points) on 4 vCPUs (AMD EPYC), summing to 12 s.", "Our DFT code, r²SCAN+SOC single point with band energies (8 atoms, 108 k-points, bands at 13 k-points): 4 s on 4 vCPUs (AMD EPYC).", "Together these used 4.1 vCPU-minutes."]}}